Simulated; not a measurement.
{"formula": "CaZn3Ga2", "space_group": "Immm", "property": "Bader charges", "method": {"name": "r²SCAN, with Bader's analysis of the density", "program": "our DFT code", "known_error": "In our tests on over 100 crystals, our DFT code's and VASP's mean charges of an element differed by 0.01 e in the median, and by about 0.3 e at most, in perchlorates, where our DFT code's match a calculation with all the electrons."}, "notes": ["Sites are numbered by element in the order of the structure's list, and are given only where an element's atoms differ by 0.05 e or more.", "A Bader charge is not an oxidation state: in a salt it's usually smaller, and in an alloy it also counts how the atoms share the space.", "Our own script averages the atoms' charges, and gives any maximum of the density on a bond between two like atoms of a non-metal or metalloid to those atoms.", "Electrons between the atoms, as in an electride, count as an atom's unless the density has a maximum there."], "structure": {"cell": {"a": 4.318, "b": 7.569, "c": 13.423}, "sites": [["Ca", "4i", 0, 0, 0.1362], ["Zn", "4g", 0, 0.338, 0], ["Zn", "8l", 0, 0.1943, 0.331], ["Ga", "4h", 0, 0.3353, 0.5], ["Ga", "4j", 0.5, 0, 0.3146]], "relaxed_in": "r²SCAN", "starting_structure": "a calculated one from the Alexandria database"}, "values": {"mean_charges_e": {"Ca": 1.34, "Zn": -0.12, "Ga": -0.49}, "charges_of_unlike_sites_e": {"Zn1": -0.08, "Zn2": -0.14, "Ga1": -0.59, "Ga2": -0.39}, "mean_basin_volumes_Å3": {"Ca": 13.5, "Zn": 18.2, "Ga": 20.8}}, "ground_state": {"method": "r²SCAN", "program": "our DFT code", "energy_above_hull_meV_per_atom": 101, "magnetic_order": "none"}, "run_times": {"this_property": ["Our DFT code, r²SCAN single point with Bader charges (12 atoms, 384 k-points): 65 s on 4 vCPUs (Intel Xeon)."]}}